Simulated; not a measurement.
{"formula": "Na2SiO2(OH)2·4H2O", "space_group": "P-1", "property": "point defect", "of": {"defect": "As on Si's site"}, "method": {"name": "r²SCAN+rVV10 supercell at one k-point, searched from several starting structures in PBEsol, corrected for its size, and set against HSE06's band edges", "program": "VASP 6.6.1, with our DFT code for the band edges and the permittivity, and pydefect 0.10.1 for the correction"}, "notes": ["Charges from +1 to −1 were calculated, in a supercell of 126 atoms whose images lie 9.5 Å apart. There, at one mean-value k-point, away from Γ, VASP relaxed twelve defect structures with PBEsol, and then, with r²SCAN+rVV10, the best at each charge that the defect held. A relaxation stops, often at its first step in the second functional, once it is predicted to gain under 4 meV more in the first or 8 meV in the second, and that gain is counted. One that runs out of steps may have up to 50 meV left. The size correction (after Kumagai and Oba) uses a static permittivity of 4.3 to 5.3 by axis.", "Only the nearest neighbours are listed, so longer bonds may be left out.", "The remaining notes are on the crystal's structure and ground state.", "The gap in r²SCAN+rVV10 is typically 20 to 30% too narrow, by our tests."], "caution": "Some of these results are doubtful; see the notes after them.", "structure": {"cell": {"a": 6.593, "b": 7.843, "c": 8.425, "alpha": 108.71, "beta": 98.05, "gamma": 105.1}, "sites": [["Na", "2i", 0.129, 0.3133, 0.1612], ["Na", "2i", 0.3168, 0.5429, 0.6502], ["H", "2i", 0.0062, 0.8437, 0.2143], ["H", "2i", 0.0703, 0.7697, 0.5797], ["H", "2i", 0.1395, 0.1671, 0.4131], ["H", "2i", 0.1533, 0.469, 0.8915], ["H", "2i", 0.2488, 0.1908, 0.8454], ["H", "2i", 0.2821, 0.9181, 0.4399], ["H", "2i", 0.2912, 0.6869, 0.9879], ["H", "2i", 0.3846, 0.6795, 0.4051], ["H", "2i", 0.422, 0.139, 0.0422], ["H", "2i", 0.4586, 0.68, 0.2385], ["Si", "2i", 0.4699, 0.0359, 0.2667], ["O", "2i", 0.0868, 0.2745, 0.4215], ["O", "2i", 0.1286, 0.2398, 0.8729], ["O", "2i", 0.1722, 0.5959, 0.8868], ["O", "2i", 0.2598, 0.9761, 0.3511], ["O", "2i", 0.3254, 0.8167, 0.5766], ["O", "2i", 0.3847, 0.1541, 0.1551], ["O", "2i", 0.4198, 0.5964, 0.3032], ["O", "2i", 0.4876, 0.1483, 0.857]], "relaxed_in": "r²SCAN+rVV10", "starting_structure": "a calculated one from the Materials Project"}, "values": {"stable_charges": null, "transition_levels": null, "formation_energy_with_fermi_level_at_valence_band_top_eV": null, "formation_energy_with_fermi_level_in_mid_gap_eV": null}, "ground_state": {"method": "r²SCAN+rVV10", "program": "our DFT code", "energy_above_hull_meV_per_atom": 3, "magnetic_order": "none"}, "notes_on_the_results": {"notes": ["The band edges are HSE06's, by our DFT code, 6.4 eV apart. Aligned by the mean electrostatic potential, HSE06's valence-band top lies 0.78 eV below r²SCAN+rVV10's, and its conduction-band bottom 0.47 eV above r²SCAN+rVV10's, whose gap is 5.16 eV with the supercell's settings. Unless it is said below, a deep level stays put while those edges move, so its depth changes by that edge's shift.", "The defect's levels aren't settled, since at a charge of 0 a run didn't finish or didn't settle.", "The study goes on without counting those runs of the defect, so none of the numbers below is settled. As the Fermi level rises through the gap, the defect's charge goes from +1 to −1. (+1/−1) lies 3.90 eV above the valence-band top and 2.51 eV below the conduction-band bottom. It takes more than one electron at once (negative U), and there the charge 0 lies 0.57 eV higher. A missing state could only deepen the donor level.", "At a charge of +1, it has 4 O at 1.69 to 1.71 Å, where Si had 4 O at 1.61 to 1.67 Å. At a charge of −1, it has 3 O at 1.76 to 1.82 Å, where Si had 4 O at 1.61 to 1.67 Å (of which 1 O is now 3.15 Å away), and lies 0.3 Å off the site, and one O atom has moved 1.7 Å away from the defect's site.", "Formation energy, not settled: 1.12 eV with the Fermi level in mid-gap (−2.09 eV at the valence-band top and −0.70 eV at the conduction-band bottom), under the conditions of growth that favour the defect most, with chemical potentials, counted from the elements at 0 K, of −1.59 eV for As and −5.62 eV for Si, in equilibrium with H₂ gas at 1000 K and 1 bar, solid Na₂SiO₃ from the Materials Project, solid Na₂SiO₂(OH)₂·5H₂O from the Materials Project, solid Na₂Si₂O₅ from the Materials Project and solid Na₃AsO₄·3H₂O (structure by analogy). Where the energy is below zero, the defect would form until it had moved the Fermi level. These energies put the crystal 3 meV per atom above its competing phases of other formulas, which is within the functional's error, so it is taken as level with them, which narrows the chemical potentials' range or fixes them.", "At a charge of 0 at least one starting structure didn't settle, or rearranged the whole cell, and is left out."], "on_the_method": {"known_error": "Twenty donors' levels were 0.15 eV from measured ones on average, but the seven deeper than 0.1 eV were 0.4 off and the worst 1.4; formation energies were 0.5 eV off for Schottky and Frenkel pairs, nearly all in halides, and a like calculation of neutral oxygen vacancies was 0.8 eV off."}}, "run_times": {"this_property": ["Our DFT code, r²SCAN single point, 2 runs (42 atoms): 7 s (36 k-points) and 17 s (120 k-points) on 16 vCPUs (AMD EPYC).", "Our DFT code, r²SCAN single point with band energies, 2 runs (42 atoms, 36 k-points): 11 s (bands at 30 k-points) and 21 s (bands at 145 k-points) on 16 vCPUs (AMD EPYC).", "Our DFT code, HSE06 single point with band energies (42 atoms, 18 k-points, bands at 1 k-point): 1.7 min on 16 vCPUs (AMD EPYC).", "Our DFT code, r²SCAN single point with band energies (42 atoms, 60 k-points, bands at 4 k-points): 26 s on 16 vCPUs (AMD EPYC).", "Our DFT code, r²SCAN DFPT Γ-point phonons, permittivity and Born charges with their ground state (42 atoms, 36 k-points, further k-points of its own for the field's response): 87 s on 16 vCPUs (AMD EPYC).", "pydefect, finite-size charge corrections, 18 runs: 2 to 4 s each on 4 vCPUs, summing to 41 s.", "Its runs, timed or not, include those on the perfect crystal, and any on an element, but not those behind its hull of competing phases."]}}